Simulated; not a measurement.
{"formula": "Mn3Ir", "space_group": "Pm-3m", "property": "surface energy and work function", "of": {"face": "(1 1 0)", "termination": "half a plane of MnIr, with 2 Mn at 1.36 Å beneath it as cut"}, "method": {"name": "r²SCAN on a slab", "program": "dft", "known_error": "In our r²SCAN tests on four faces of Fe and Ni, work functions were 0.25 to 1.0 eV too low, and Fe's mean surface energy matched measurement; other magnets' are untested."}, "notes": ["The slab was started in the crystal's magnetic order, and no other was tried at the face.", "The surface stress is rough: in our test on one face of a metal, it went from 0.8 to 1.9 N/m with the mesh and the thickness.", "The moments are sizes, for each element's outermost atoms, however deep those lie. Each is within a sphere whose radius is about 0.4 of its atom's shortest bond, so a change in that bond at the face changes the value by that alone.", "The cut leaves half of one plane on each side, and a face that ends in a whole plane can have very different values.", "The cut breaks 29.5 Mn–Ir (2.68 to 2.73 Å) and 29.5 Mn–Mn (2.68 to 2.73 Å) bonds per nm², for the two new faces together.", "The slab is bare and stoichiometric. A learned potential (PET-OMat) chose its cut and starting positions, from which r²SCAN relaxed it. A reconstruction may have been missed, and no other thickness was tried.", "The values leave out spin–orbit coupling.", "The remaining notes are on the crystal's structure and ground state.", "r²SCAN can give a metal moments that are too large, or that the real one lacks, and can choose the wrong order.", "r²SCAN's large moments on Mn made several metals' volumes over 5% too large in our tests."], "caution": "The crystal's structure or ground state is in some doubt; see the notes after the results.", "values": {"surface_energy_J_per_m2": 2.19, "work_function_eV": 4.15, "tensile_surface_stress_averaged_over_directions_N_per_m": 1.4, "outer_atoms_move_out_from_slab_middle_A": {"Mn": -0.06, "Ir": -0.25}, "moment_within_spheres_of_topmost_atoms_μB": {"Mn": 4.01}, "their_moment_within_spheres_in_the_crystal_μB": {"Mn": 3.74}}, "structure": {"cell": {"a": 3.817}, "sites": [["Mn", "3c", 0, 0.5, 0.5], ["Ir", "1a", 0, 0, 0]], "relaxed_in": "r²SCAN", "starting_structure": "a calculated one from the Alexandria database", "slab": {"atoms": 32, "thickness_A": 10.9, "surface_cell": {"a": 5.46, "b": 7.46, "gamma": 90.0}}}, "ground_state": {"method": "r²SCAN", "program": "dft", "energy_above_hull_meV_per_atom": 0, "magnetic_order": "ferrimagnetic"}, "notes_on_the_results": {"notes": ["Another cut of this face gives 2.18 J/m², as the mean of its two sides.", "The remaining notes are on the crystal's structure and ground state.", "A non-collinear magnetic order, of which none was calculated, is likely to be lower.", "In its magnetic order, a distortion strains the crystal by up to 2.3%, which is averaged out in the structure that is given."]}, "run_times": {"this_property": ["The learned potential PET-OMat, first guess at the structure, which DFT may not use (4 atoms): 11 s on 4 vCPUs (AMD EPYC).", "The learned potential PET-OMat, screening and relaxations of candidate slabs, 3 runs (at most 96 atoms): from 28 s (1 face) to 67 s (8 faces) on 16 vCPUs (AMD EPYC), summing to 2.1 min.", "r²SCAN relaxation in a fixed cell, 4 runs (spin-polarised, cell with vacuum): from 1.9 min (20 atoms, 49 k-points, 5 steps) to 7.0 min (32 atoms, 35 k-points, 5 steps) on 16 vCPUs (AMD EPYC), summing to 13 min.", "r²SCAN single point, 5 runs (spin-polarised): from 72 s (20 atoms, 121 k-points, cell with vacuum) to 4.5 min (32 atoms, 80 k-points, cell with vacuum) on 16 vCPUs (AMD EPYC), summing to 11 min.", "r²SCAN single point, 3 runs (4 atoms, spin-polarised): from 75 s (3,570 k-points) to 2.1 min (3,630 k-points) on 4 vCPUs (AMD EPYC), summing to 5.4 min.", "Together these used 7.3 vCPU-hours.", "These runs were for 4 cuts of its faces together."]}}